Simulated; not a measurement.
{"formula": "YFeGa3", "space_group": "Pm-3m", "property": "magnetic ground state among collinear orders", "method": {"name": "r²SCAN", "program": "dft", "known_error": "On metals of V to Ni other than oxides and halides in our tests, it told rightly whether a magnet has a net moment or is an antiferromagnet in 82 of 96, made strong magnets' net moments 14% too large on average, and gave moments to 13 of 22 that have no magnetic order. Its competing phases and elements may have used any of our builds. Put on one zero, their energies agreed within 0.13 meV per atom in nine of ten, but about one magnetic run in fifty ended in another state."}, "notes": ["The moments are spins alone, and a site's is that within a sphere whose radius is about 0.4 of its atom's shortest bond.", "r²SCAN puts the magnetic metals Cr, Fe and Co too low in energy beside many of their compounds, so one that has been made can seem unstable, most of all where that element is among its competing phases.", "Plain r²SCAN's moments in the antiferromagnetic metals that we tested were about right where the measured ones are large, but 1 to 2 μB too high where those are about 2 μB or less. Plain r²SCAN also gives moments, small or large, to many metals that have no magnetic order."], "caution": "Some of these results are doubtful; see the notes after them.", "values": {"magnetic_order": "antiferromagnetic", "kind_of_order_is_decided_in_this_method": true, "net_moment_μB_per_formula_unit": 0.0, "site_moments_μB": {"Fe": [2.49, -2.49, 2.43, -2.43]}, "list_of_orders": [{"order": "the ground state's order (spins opposed in 2/3 of the Fe–Fe pairs at 4.50 Å and 1/3 at 6.37 Å)", "energy_meV_per_magnetic_atom": -167}, {"order": "spins opposed in 2/3 of the Fe–Fe pairs at 4.50 Å and none at 6.37 Å", "energy_meV_per_magnetic_atom": -162}, {"order": "spins opposed in half of the Fe–Fe pairs at 4.50 Å and all at 6.37 Å", "energy_meV_per_magnetic_atom": -88}, {"order": "parallel spins", "energy_meV_per_magnetic_atom": 0}]}, "structure": {"cell": {"a": 6.371}, "sites": [["Y", "3c", 0, 0.5, 0.5], ["Fe", "3d", 0.5, 0, 0], ["Ga", "1b", 0.5, 0.5, 0.5], ["Ga", "8g", 0.2067, 0.2067, 0.2067]], "relaxed_in": "r²SCAN", "starting_structure": "a guess, made by putting other elements into another crystal's structure, and relaxing or resizing it with learned potentials"}, "ground_state": {"method": "r²SCAN", "program": "dft", "energy_above_hull_meV_per_atom": 100}, "notes_on_the_results": {"notes": ["By their coarse meshes of k-points, the list's energies can be several meV off.", "Spins are opposed in 2/3 of the Fe–Fe pairs at 4.51 Å and in 1/3 at 6.37 Å.", "This is the lowest state found from nine collinear starts. The list's distances and energies, per Fe, are from rougher runs with fewer k-points, on the structure relaxed from parallel spins. With the two compared states relaxed and with the full k-points, this state lies 179 meV per Fe below parallel spins. The list leaves out the state without moments, which lies at +311.", "By our own fit to the orders' energies, the Fe–Fe pairs at 4.50 Å favour opposed spins, yet this order has 1/3 of them parallel. So a non-collinear order, which this search leaves out, is likely to be lower.", "In its magnetic order, a distortion shifts atoms by up to 0.05 Å, which is averaged out in the structure that is given."]}}